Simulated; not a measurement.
{"formula": "MgZnSe2", "space_group": "R3m", "property": "surface energy and band edges", "of": {"face": "(1 0 -1 4)", "terminations": ["half a plane of MgZn, with 2 Se at 1.45 Å beneath it as cut", "half a plane of MgZn, with 2 Se at 1.44 Å beneath it as cut"]}, "method": {"name": "r²SCAN+rVV10 on a slab, with HSE06 for the band edges that are marked so", "program": "dft", "known_error": "In our tests on ten faces, ionisation energies were on average 0.4 eV off in HSE06 and 0.8 in r²SCAN, and up to 1.1 and 1.7 too low (MgO), and seven faces' affinities 0.3 and 0.4 eV off on average, and up to 0.9 and 1.2; the surface energy is untested."}, "notes": ["The band edges are the crystal's own, and leave out the face's states in the gap, which either side may hold.", "The cut leaves half of one plane on each side, and a face that ends in a whole plane can have very different values.", "The cut breaks 6.0 Mg–Se (2.53 to 2.57 Å) and 6.0 Zn–Se (2.44 to 2.48 Å) bonds per nm², for the two new faces together.", "The slab's two sides differ, so its energy and stress are their means, and any pair of numbers is in the order of the terminations.", "The slab is bare and stoichiometric. A learned potential (PET-OMat) chose its cut and starting positions, from which r²SCAN+rVV10 relaxed it, with its middle held. A reconstruction may have been missed.", "The remaining notes are on the crystal's structure and ground state.", "The gap in r²SCAN+rVV10 is typically 20 to 30% too narrow, by our tests."], "caution": "Some of these results are doubtful; see the notes after them.", "structure": {"cell": {"a": 4.084, "c": 20.106}, "sites": [["Mg", "3a", 0, 0, 0], ["Zn", "3a", 0, 0, 0.5001], ["Se", "3a", 0, 0, 0.1279], ["Se", "3a", 0, 0, 0.6216]], "relaxed_in": "r²SCAN+rVV10", "starting_structure": "a calculated one from the Alexandria database", "slab": {"atoms": 56, "thickness_A": 20.2, "surface_cell": {"a": 8.17, "b": 8.2, "gamma": 90.0}}}, "values": {"mean_surface_energy_J_per_m2": 0.79, "ionisation_energy_eV": [6.0, 5.61], "electron_affinity_eV": [3.77, 3.38], "ionisation_energy_hse06_eV": [6.32, 5.92], "electron_affinity_hse06_eV": [3.55, 3.15], "filled_surface_states_above_valence_top_eV": 0.39, "mean_tensile_surface_stress_averaged_over_directions_N_per_m": 0.0, "outer_atoms_move_out_from_slab_middle_A": [{"Zn": -1.33, "Mg": -1.26}, {"Zn": -1.38, "Mg": -0.89}]}, "ground_state": {"method": "r²SCAN+rVV10", "program": "dft", "energy_above_hull_meV_per_atom": 32, "magnetic_order": "none"}, "notes_on_the_results": {"notes": ["Relaxing moves Mg atoms by up to 1.9 Å, so the values are of a face that has rearranged, and may no longer end as it was cut.", "The remaining notes are on the crystal's structure and ground state.", "Another structure of this formula, one from Alexandria in space group Pna2_1, lies 8 meV per atom below the crystal."]}, "run_times": {"this_property": ["The learned potential PET-OMat, first guess at the structure, which DFT may not use (4 atoms): 12 s on 4 vCPUs (Intel Xeon).", "The learned potential PET-OMat, screening and relaxations of candidate slabs, 4 runs (at most 128 atoms): from 29 s (1 face) to 2.5 min (12 faces) on 16 vCPUs, summing to 5.3 min.", "r²SCAN+rVV10 relaxation in a fixed cell, 6 runs (cell with vacuum): from 19 s (40 atoms, 4 k-points, 5 steps) to 1.8 min (56 atoms, 4 k-points, 8 steps) on 16 vCPUs, summing to 5.3 min.", "r²SCAN+rVV10 single point, 13 runs (cell with vacuum): from 10 s (40 atoms, 4 k-points) to 2.7 min (32 atoms, 84 k-points) on 16 vCPUs, summing to 11 min.", "r²SCAN+rVV10 single point, 7 runs: from 11 s (4 atoms, 120 k-points) to 3.0 min (4 atoms, 2,100 k-points) on 4 vCPUs (Intel Xeon), summing to 6.1 min.", "r²SCAN+rVV10 single point with band energies, 3 runs (cell with vacuum): from 63 s (40 atoms, 9 k-points, bands at 20 k-points) to 80 s (56 atoms, 9 k-points, bands at 20 k-points) on 16 vCPUs, summing to 3.5 min.", "r²SCAN+rVV10 single point with band energies, 2 runs (4 atoms, bands at 1 k-point): 5 s (64 k-points) and 6 s (108 k-points) on 4 vCPUs (Intel Xeon).", "HSE06 single point, 4 runs: from 18 s (4 atoms, 108 k-points) to 2.1 min (40 atoms, 4 k-points, cell with vacuum) on 16 vCPUs, summing to 5.0 min.", "Together these used 8.6 vCPU-hours.", "These runs were for 5 cuts of its faces together."]}}